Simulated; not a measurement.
{"formula": "PtAgAu2", "space_group": "Cmmm", "property": "optical response and colour of a metal", "method": {"name": "r²SCAN", "program": "dft", "known_error": "In our tests on 21 metals, its reflectance near 633 nm missed the measured one by 4 percentage points in the median, but by 19 to 28 in copper, TiN and AuAl₂, and in an earlier test by 38 in VN."}, "notes": ["The spectrum is that of independent particles, without local fields or spin–orbit coupling. The free electrons' damping isn't calculated, but taken as 0.1 eV. The transitions between bands are smeared by 0.1 eV, and their lifetimes, which would smooth peaks and dips, are left out.", "A reflectance is a flat surface's at normal incidence, and the colour is that of its mirror reflection in daylight. They and ε are means over polarisations. The film is free-standing and has that mean ε, and the sunlight is AM1.5G. The sphere is far smaller than the wavelength, and a value for a range is a mean over photon energy.", "r²SCAN puts the filled d bands of Ag and Au too high, so any transitions from them begin too low, in a true metal by some tenths of an eV.", "The lowest plasmon is taken as the first energy at which ε₁ rises through zero with an ε₂ under 2, or under 5 if that zero is sharp. The strongest peak of energy loss can lie far higher. Over 8 eV ε₁ often grazes zero, so the plasmon can be many eV wide, and another zero could have counted. Its energy hasn't been tested against measurement."], "structure": {"cell": {"a": 5.871, "b": 7.807, "c": 2.927}, "sites": [["Pt", "2a", 0, 0, 0], ["Ag", "2b", 0.5, 0, 0], ["Au", "4f", 0.25, 0.25, 0.5]], "relaxed_in": "r²SCAN", "starting_structure": "a calculated one from the Alexandria database"}, "values": {"unscreened_plasma_energy_of_free_electrons_eV": 6.49, "least_unscreened_plasma_energy_over_polarisations_eV": 6.02, "polarisation_of_plasmon_and_onset": "along b", "lowest_plasmon_eV": 22.16, "interband_onset_eV": null, "reflectance_percent": {"450 nm": 56, "550 nm": 59, "633 nm": 63, "650 nm": 63}, "permittivity_at_633_nm": {"ε1": -8.4, "ε2": 16}, "interband_ε2": {"0.5 eV": 36, "0.75 eV": 36, "1 eV": 22, "1.25 eV": 24, "1.5 eV": 21, "2 eV": 15, "3 eV": 9.6, "5 eV": 5.5}, "plasmonic_quality_−ε1/ε2_at_633_nm": 0.52, "colour_CIELAB": {"L*": 81, "a*": 2, "b*": 4, "C*": 4}, "sunlight_absorbed_by_an_opaque_piece_percent": 32, "daylight_through_a_10_nm_film_percent": 28, "width_of_hyperbolic_range_eV": 0.0, "absorption_of_a_small_sphere_in_water_um2_per_um3": {"400 to 700 nm": 20, "700 to 1350 nm": 4.8}, "mean_interband_ε2_from_800_to_2500_nm": 27}, "ground_state": {"method": "r²SCAN", "program": "dft", "energy_above_hull_meV_per_atom": 5, "magnetic_order": "none"}, "notes_on_the_results": {"notes": ["The free electrons' plasma energy is 6.49 eV (6.0 along a, 6.8 along b and 6.6 along c). The plasmon is given for light polarised along b, where the crystal conducts best. That polarisation's ε₁ first rises through zero at 5.45 eV, but with an ε₂ of 5.0 that is too damped to count as a plasmon. With such a loss a zero counts only if its width is under a fifth of its energy, and this one's width is more than that energy. The lowest zero that is sharp, or has little loss, is the plasmon at 22.16 eV.", "For light polarised along b, the ε₂ of the transitions between bands is already over 1 at 0.3 eV, the lowest energy that is looked at, so no onset is given. A clear window, in which it stays under 1 just above the plasmon, is looked for only where the plasmon lies under 5 eV.", "The absorption of a small sphere of it in water has no strong, clear peak between 0.5 and 5 eV, but rises to 76 μm² per μm³ by 5 eV. The sphere's plasmon needs ε₁ near −3.5 and a small ε₂.", "From 5.45 eV to 6.13 eV, ε₁ is negative for one polarisation and positive for another. But to count as hyperbolic it has to be larger in size than ε₂ in both, and no such range is 0.05 eV wide. Within that stretch it comes nearest at 5.87 eV, where ε is 0.04 + 4.5i along a, 0.18 + 4.8i along b and −0.18 + 4.6i along c."]}, "run_times": {"this_property": ["r²SCAN single point with independent-particle optics (4 atoms, 864 k-points, 432-point k-mesh for the optics, 65 bands, k·p interpolation between the k-points): 52 s on 4 vCPUs (AMD EPYC)."]}}